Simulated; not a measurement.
{"formula": "Ca2GeS4", "space_group": "Pnma", "property": "Bader charges", "method": {"name": "r²SCAN+rVV10, with Bader's analysis of the density", "program": "our DFT code", "known_error": "In our tests on over 100 crystals, our DFT code's and VASP's mean charges of an element differed by 0.01 e in the median, and by about 0.3 e at most, in perchlorates, where our DFT code's match a calculation with all the electrons."}, "notes": ["A Bader charge is not an oxidation state: in a salt it's usually smaller, and in an alloy it also counts how the atoms share the space.", "Our own script averages the atoms' charges, and gives any maximum of the density on a bond between two like atoms of a non-metal or metalloid to those atoms.", "The remaining notes are on the crystal's structure and ground state.", "The gap in r²SCAN+rVV10 is typically 20 to 30% too narrow, by our tests."], "caution": "The crystal's structure or ground state is in some doubt; see the notes after the results.", "values": {"mean_charges_e": {"Ca": 1.54, "Ge": 1.46, "S": -1.14}, "mean_basin_volumes_Å3": {"Ca": 13.7, "Ge": 13.0, "S": 33.6}}, "structure": {"cell": {"a": 13.603, "b": 8.171, "c": 6.305}, "sites": [["Ca", "4a", 0, 0, 0], ["Ca", "4c", 0.2268, 0.25, 0.4825], ["Ge", "4c", 0.4069, 0.25, 0.9074], ["S", "4c", 0.0582, 0.25, 0.7296], ["S", "4c", 0.4076, 0.25, 0.2554], ["S", "8d", 0.169, 0.5368, 0.2601]], "relaxed_in": "r²SCAN+rVV10", "starting_structure": "a calculated one from the Materials Project"}, "ground_state": {"method": "r²SCAN+rVV10", "program": "our DFT code", "energy_above_hull_meV_per_atom": 0, "magnetic_order": "none"}, "notes_on_the_results": {"notes": ["The remaining notes are on the crystal's structure and ground state.", "Learned potentials relaxed some other structures of this formula and put them higher, and DFT didn't calculate them, so one may still be lower."]}, "run_times": {"this_property": ["Our DFT code, r²SCAN+rVV10 single point with Bader charges (28 atoms, 60 k-points): 18 s on 16 vCPUs (AMD EPYC)."]}}